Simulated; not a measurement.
{"formula": "KF", "space_group": "Fm-3m", "property": "the band gap in the modified Becke–Johnson potential, a semilocal stand-in for a hybrid", "method": {"name": "the mBJ potential, starting from the crystal as relaxed in r²SCAN", "program": "VASP 6.6.1", "run_in": "mBJ", "in_general": "Tran and Blaha's potential (2009) is made for gaps. It is self-consistent on the ground state's structure and magnetic order, without spin–orbit coupling. In our tests against measured gaps, it erred by 0.2 eV without bias for 29 common s–p semiconductors, where r²SCAN was 0.55 too low. mBJ averaged 0.7 too low for wide-gap insulators, 0.4 for empty d shells and 1.3 for copper(I). Open d shells can be far off. VASP gives the potential and its levels, and our own scripts find the band edges.", "caveats": ["The authors of mBJ fitted its two parameters to the measured band gaps of 23 solids, and this crystal may have been among them."]}, "structure": {"cell": {"a": 5.318}, "sites": [["K", "4a", 0, 0, 0], ["F", "4b", 0.5, 0.5, 0.5]], "relaxed_in": "r²SCAN", "starting_structure": "a measured one from the Crystallography Open Database"}, "values": {"band_gap_in_mBJ_in_eV": 10.34, "excess_of_the_least_direct_gap_over_the_band_gap_in_mBJ_in_eV": 0}, "notes_on_the_results": {"notes": ["Band gap in mBJ, by VASP, on the structure that r²SCAN gave: 10.34 eV, direct, at Γ.", "The potential's strength c, which follows from the cell's mean of |∇ρ|/ρ, is 1.54. Becke and Johnson's own potential has c = 1.", "Band gap in r²SCAN itself, by our DFT code in the ground state: 6.91 eV, direct, at Γ."]}, "run_times": {"this_calculation": ["VASP, mBJ ground state and band-edge search (2 atoms, 6×6×6 k-mesh): 3.0 min on 16 vCPUs (Intel Xeon)."]}}